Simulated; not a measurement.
{"material": "amorphous Sn₆₂Zn₃₈ oxide", "family": "amorphous oxide semiconductors", "design": {"base": "Sn", "second": "Zn", "second_percent": 38, "third": null, "third_percent": 0, "fourth": null, "fourth_percent": 0}, "nominal_atomic_percent": {"O": 61.83, "Sn": 23.66, "Zn": 14.5}, "method": "One cell of this glass, which learned potentials quenched from the melt and DFT then relaxed. One cell's values scatter about the glass's. Springs kept the hot anions from pairing. So fast a quench leaves more disorder than a real glass has, and the composition may really crystallise or unmix. VASP then calculated the cells in r²SCAN+rVV10 at one k-point, without spin. A cell counts as relaxed if no force is over 0.15 eV/Å. A learned potential proposes how the ions follow a strain or a field, and directions in which it slides are pinned. That can leave one cell's modulus a fifth too high. The moduli are Voigt's averages, an upper bound. Neighbours are counted within 1.32 times the cation's usual distance to its three nearest anions, and their means are over the cations. The mean bond length averages each kind of bond's median. The formation energy is from the elements' crystals and molecules, whose runs had their own cutoff and k-meshes, with no correction. The electrons' responses are plain r²SCAN's. ε∞ is from our DFT code, by perturbation theory on a 3×3×3 mesh, with the cells as VASP had relaxed them. The ions' part of κ is VASP's, with Born charges from a finite field at one k-point. The spectrum is VASP's, of independent electrons on a 3×3×3 mesh, with the empty bands raised by HSE06's shift. Tauc's line is fitted where α is 30,000 to 200,000 per cm, and no gap is given where it ends well below the cells' lowest transitions. The index is at 633 nm, from our DFT code's ε∞, with that spectrum's dispersion.", "check_against_measurements": {"summary": "Against measurements on dense films and bulk glasses of oxides and oxynitrides, this method's mean error, and its root-mean-square error in a change, were: density 1% low and 5% (45 cases); Young's modulus 18% low and 21% (29 cases); index 1% high and 3% (34 cases); dielectric constant κ 3% low and 37% (76 cases); Tauc gap 13% low and 23% (31 cases, and 1 with no value). Over amorphous materials of all sorts, they were 1% high and 2% for 50 bond lengths, and 1% high and 13% for 53 coordination numbers. No formation energy or thermal conductivity was compared. Those cases had ε∞ from VASP's finite field at one k-point, so the index and κ with our DFT code's ε∞ haven't been compared with measurements.", "properties": {"density": {"bar": "met", "least_change_taken_as_resolved": "12%"}, "Young's modulus": {"bar": "missed, with an error in a change of 21% (23% among films), against a bar of 11% and 64% for predicting no change", "least_change_taken_as_resolved": "26%"}, "refractive index": {"bar": "missed, with an error in a change of 4.1% among films, against a bar of 3.5% and 19% for predicting no change", "least_change_taken_as_resolved": "7%"}, "dielectric constant κ": {"bar": "missed, with an error in a change of 37% (45% among films), against a bar of 15% and 90% for predicting no change", "least_change_taken_as_resolved": "57%"}, "mean bond length": {"bar": "missed, with an error in a change of 2.7% among films, against a bar of 2% and 22% for predicting no change", "least_change_taken_as_resolved": "4%"}, "mean coordination number": {"bar": "missed, with an error in a change of 13% (15% among films), against a bar of 10% and 69% for predicting no change", "least_change_taken_as_resolved": "17%"}}}, "atoms_in_the_cell": {"O": 62, "Sn": 24, "Zn": 14}, "density_g_per_cm3": 6.289, "youngs_modulus_gpa": 122.196, "mean_coordination": 5.395, "mean_bond_length_angstrom": 2.049, "formation_energy_ev_per_atom": -1.708, "static_dielectric_constant": 16.322, "refractive_index": 2.12, "bulk_modulus_gpa": 97.545, "shear_modulus_gpa": 47.318, "electronic_dielectric_constant": 4.259, "hse06_gap_between_levels_at_gamma_ev": 2.361, "failures": [], "structure_from_the_learned_potential": {"cubic_cell_side_angstrom": 10.836, "positions_angstrom": {"O": [[6.645, 6.56, 10.041], [2.138, 5.875, 5.928], [7.82, 5.005, 1.088], [2.389, 7.76, 8.875], [2.585, 4.758, 8.376], [4.187, 1.582, 4.114], [6.84, 9.198, 5.89], [9.376, 7.756, 4.575], [10.647, 9.57, 2.496], [7.555, 9.483, 9.932], [6.678, 7.445, 3.115], [5.344, 10.125, 3.435], [8.028, 4.15, 8.0], [6.091, 0.731, 9.123], [9.253, 2.553, 2.733], [6.748, 6.311, 5.598], [3.295, 0.668, 1.466], [1.695, 9.618, 0.537], [3.016, 2.148, 9.265], [4.657, 6.155, 7.368], [0.676, 1.134, 2.938], [0.393, 2.835, 8.188], [0.505, 7.291, 1.069], [9.912, 4.537, 5.56], [6.726, 1.741, 3.28], [10.183, 8.783, 9.457], [8.91, 1.018, 8.641], [3.701, 10.166, 9.532], [2.402, 3.743, 0.766], [5.34, 8.388, 0.835], [4.565, 4.25, 4.738], [5.251, 8.408, 8.611], [5.391, 5.568, 1.967], [4.116, 7.065, 3.897], [3.128, 0.271, 6.668], [7.113, 4.156, 3.927], [8.771, 7.539, 1.105], [1.13, 7.104, 3.871], [7.867, 7.318, 7.64], [5.206, 3.148, 7.011], [9.247, 0.205, 0.775], [0.799, 5.563, 9.853], [5.934, 0.734, 5.921], [5.247, 2.964, 1.593], [7.73, 2.732, 0.025], [1.445, 8.561, 6.478], [9.081, 5.861, 9.755], [5.376, 4.087, 9.829], [10.424, 6.659, 7.13], [10.531, 3.8, 0.496], [2.367, 3.102, 6.135], [8.401, 10.501, 4.077], [3.572, 6.26, 0.016], [2.782, 9.578, 3.991], [8.08, 2.166, 5.856], [1.347, 10.8, 8.616], [6.251, 0.216, 0.803], [4.146, 8.7, 6.209], [10.135, 5.583, 2.765], [0.892, 1.717, 0.088], [9.588, 10.138, 6.641], [1.463, 3.839, 3.435]], "Sn": [[7.888, 0.12, 6.018], [0.552, 5.282, 4.51], [2.63, 7.804, 5.02], [3.713, 4.494, 6.7], [8.47, 7.777, 9.443], [2.738, 9.475, 7.812], [5.724, 5.776, 3.999], [4.309, 10.56, 5.133], [7.383, 4.578, 9.829], [4.256, 4.492, 0.664], [10.168, 5.727, 0.589], [5.106, 0.977, 2.269], [5.558, 9.747, 10.114], [6.008, 2.628, 5.164], [7.318, 3.256, 2.011], [0.768, 2.803, 1.824], [7.802, 0.781, 10.279], [2.375, 0.498, 10.442], [9.561, 0.473, 2.727], [6.791, 6.923, 1.191], [5.994, 7.664, 6.89], [10.257, 7.647, 2.815], [1.397, 3.565, 9.746], [1.281, 6.31, 8.018]], "Zn": [[4.488, 6.667, 9.251], [7.673, 8.586, 4.268], [1.948, 1.73, 7.453], [10.558, 9.461, 0.392], [4.755, 8.476, 2.691], [2.811, 2.826, 4.335], [2.149, 7.627, 0.069], [8.675, 5.672, 6.826], [10.264, 8.387, 6.2], [9.341, 2.764, 7.903], [1.851, 10.334, 2.46], [5.0, 2.277, 8.777], [10.281, 10.497, 8.423], [8.936, 3.318, 4.524]]}}, "structure_relaxed_by_dft": {"cubic_cell_side_angstrom": 10.789, "positions_angstrom": {"O": [[6.597, 6.535, 9.987], [2.15, 5.845, 5.893], [7.805, 4.996, 1.073], [2.39, 7.717, 8.843], [2.56, 4.712, 8.345], [4.208, 1.559, 4.108], [6.811, 9.201, 5.928], [9.267, 7.72, 4.559], [10.559, 9.52, 2.508], [7.523, 9.454, 9.853], [6.665, 7.416, 3.115], [5.4, 10.062, 3.438], [7.944, 4.157, 7.907], [6.036, 0.718, 9.054], [9.251, 2.562, 2.677], [6.733, 6.247, 5.606], [3.288, 0.674, 1.482], [1.689, 9.564, 0.566], [2.986, 2.141, 9.252], [4.64, 6.126, 7.35], [0.66, 1.117, 2.954], [0.336, 2.781, 8.16], [0.468, 7.256, 1.079], [9.888, 4.497, 5.559], [6.75, 1.729, 3.245], [10.163, 8.753, 9.417], [8.756, 0.961, 8.426], [3.674, 10.119, 9.515], [2.364, 3.705, 0.784], [5.297, 8.36, 0.836], [4.554, 4.226, 4.709], [5.202, 8.386, 8.573], [5.382, 5.518, 1.955], [4.09, 7.002, 3.862], [3.161, 0.268, 6.646], [7.106, 4.146, 3.904], [8.7, 7.533, 1.07], [1.1, 7.089, 3.871], [7.852, 7.318, 7.617], [5.201, 3.14, 6.99], [9.181, 0.217, 0.766], [0.789, 5.536, 9.829], [5.962, 0.768, 5.93], [5.23, 2.943, 1.588], [7.695, 2.721, 10.768], [1.46, 8.539, 6.445], [9.047, 5.819, 9.691], [5.334, 4.065, 9.791], [10.389, 6.613, 7.077], [10.458, 3.766, 0.468], [2.353, 3.077, 6.093], [8.375, 10.523, 4.155], [3.544, 6.234, 0.053], [2.842, 9.514, 3.937], [8.122, 2.197, 5.859], [1.355, 10.757, 8.581], [6.23, 0.214, 0.788], [4.156, 8.644, 6.167], [10.076, 5.525, 2.768], [0.849, 1.677, 0.11], [9.647, 10.093, 6.584], [1.456, 3.817, 3.424]], "Sn": [[7.907, 0.15, 6.162], [0.573, 5.255, 4.518], [2.631, 7.766, 4.993], [3.701, 4.468, 6.674], [8.456, 7.743, 9.424], [2.754, 9.432, 7.788], [5.718, 5.757, 3.982], [4.376, 10.505, 5.142], [7.337, 4.563, 9.744], [4.21, 4.454, 0.67], [10.093, 5.686, 0.595], [5.106, 0.964, 2.268], [5.529, 9.704, 10.072], [6.026, 2.638, 5.15], [7.297, 3.249, 1.975], [0.705, 2.783, 1.834], [7.761, 0.778, 10.184], [2.358, 0.495, 10.427], [9.491, 0.465, 2.735], [6.733, 6.902, 1.186], [5.985, 7.629, 6.879], [10.174, 7.594, 2.819], [1.352, 3.526, 9.711], [1.272, 6.273, 8.003]], "Zn": [[4.444, 6.639, 9.226], [7.589, 8.673, 4.228], [1.928, 1.708, 7.407], [10.502, 9.426, 0.411], [4.666, 8.464, 2.676], [2.828, 2.809, 4.29], [2.125, 7.593, 0.097], [8.596, 5.677, 6.724], [10.235, 8.336, 6.144], [9.26, 2.765, 7.683], [1.831, 10.295, 2.481], [4.953, 2.266, 8.743], [10.26, 10.464, 8.375], [8.932, 3.321, 4.464]]}}, "run_times": ["melt and quench on the learned potential PET-MAD-S 1.6, 5 runs (100 to 102 atoms): 2,978 to 4,493 s each on 16 vCPUs (AMD EPYC, Intel Xeon).", "r²SCAN response to a field in our DFT code, 4 runs (100 to 102 atoms): 28 to 34 s each on one H100."]}